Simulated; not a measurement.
{"formula": "BaHgSe2", "space_group": "Pmc2_1", "property": "point defect", "of": {"defect": "La on Ba's site", "site": ["Ba", "2a", 0, 0.1012, 0]}, "method": {"name": "r²SCAN+rVV10 supercell at one k-point, searched from several starting structures in PBEsol, corrected for its size, and set against HSE06's band edges", "program": "VASP 6.6.1, with our DFT code for the band edges and the permittivity, and pydefect 0.10.1 for the correction"}, "notes": ["Charges from +1 to −1 were calculated, in a supercell of 64 atoms whose images lie 11.6 Å apart. There, at one mean-value k-point, away from Γ, VASP relaxed twelve defect structures with PBEsol, and then, with r²SCAN+rVV10, the best at each charge that the defect held. A relaxation stops, often at its first step in the second functional, once it is predicted to gain under 4 meV more in the first or 8 meV in the second, and that gain is counted. One that runs out of steps may have up to 50 meV left. The size correction (after Kumagai and Oba) uses a static permittivity of 13.6 to 16.4 by axis. Of two sites it is on the one that is lowest at a charge of +1, by 0.35 eV in PBEsol. Its other charges were started only there, and on another site its levels may differ.", "Only the nearest neighbours are listed, so longer bonds may be left out.", "The remaining notes are on the crystal's structure and ground state.", "Without spin–orbit coupling, a narrow gap in r²SCAN+rVV10 of a compound of Sb, Te, Hg or Tl can be too wide as well as too narrow."], "caution": "Some of these results are doubtful; see the notes after them.", "structure": {"cell": {"a": 4.374, "b": 14.906, "c": 7.608}, "sites": [["Ba", "2a", 0, 0.1012, 0], ["Ba", "2a", 0, 0.3916, 0.3201], ["Hg", "2b", 0.5, 0.1433, 0.5066], ["Hg", "2b", 0.5, 0.3515, 0.8395], ["Se", "2a", 0, 0.2263, 0.621], ["Se", "2b", 0.5, 0.0164, 0.2755], ["Se", "2b", 0.5, 0.2603, 0.1116], ["Se", "2b", 0.5, 0.4701, 0.6113]], "relaxed_in": "r²SCAN+rVV10", "starting_structure": "a measured one from the Crystallography Open Database"}, "values": {"host_band_gap_eV": 1.56, "stable_charges": [1, 0], "further_charges_may_be_stable": true, "transition_levels": [{"charges": "+1/0", "above_valence_band_eV": 1.54, "below_conduction_band_eV": 0.02, "kind": "shallow donor"}], "formation_energy_with_fermi_level_at_valence_band_top_eV": {"+1": -1.07, "0": 0.47}, "formation_energy_with_fermi_level_in_mid_gap_eV": -0.29, "growth_for_these_energies": {"favours_the_defect": "most", "chemical_potentials_from_elements_at_0_K_eV": {"La": -5.13, "Ba": -4.44}, "in_equilibrium_with": ["elemental Hg", "solid HgSe from the Materials Project", "solid La₁₀Se₁₉ from the Materials Project"]}}, "ground_state": {"method": "r²SCAN+rVV10", "program": "our DFT code", "energy_above_hull_meV_per_atom": 0, "magnetic_order": "none"}, "notes_on_the_results": {"notes": ["Aligned by the mean electrostatic potential, HSE06's valence-band top lies 0.25 eV below r²SCAN+rVV10's, and its conduction-band bottom 0.16 eV above r²SCAN+rVV10's, whose gap is 1.15 eV with the supercell's settings. These values leave out spin–orbit coupling, which narrows the ground state's gap by 0.08 eV. Unless it is said below, a deep level stays put while those edges move, so its depth changes by that edge's shift.", "The level (+1/0) is shallow: no deeper state of its electron was found by a search that began in PBEsol, and a hydrogen-like model with a calculated band mass of 0.35 free-electron masses binds it by roughly 0.023 eV.", "At a charge of +1, it has 7 Se at 3.09 to 3.28 Å, where Ba had 7 Se at 3.28 to 3.43 Å.", "Where La has a partly filled d or f shell, its levels are less sure, since r²SCAN misplaces such a shell. At a charge of −1 the extra electrons spread widely from each of the search's usual starting structures that settled in PBEsol, whose conduction band lies too low. So four distorted starting structures were relaxed again at a k-point where that band lies 0.27 eV higher. The lowest structure that kept those electrons localised gave no such state back at the usual k-point, with its atoms held. A DX centre isn't ruled out.", "With the Fermi level at the valence-band top, the formation energy is 2.52 eV at a charge of −1. By these runs that charge is never stable, and in a larger cell the defect may not keep it.", "With the Fermi level less than 1.07 eV above the valence-band top its energy is below zero, so it would form until it had pushed the Fermi level back."], "on_the_method": {"known_error": "Twenty donors' levels were 0.15 eV from measured ones on average, but the seven deeper than 0.1 eV were 0.4 off and the worst 1.4; formation energies were 0.5 eV off for Schottky and Frenkel pairs, nearly all in halides, and a like calculation of neutral oxygen vacancies was 0.8 eV off."}}, "run_times": {"this_property": ["Our DFT code, r²SCAN single point, 2 runs (16 atoms): 19 s (24 k-points) and 53 s (80 k-points) on 4 vCPUs (AMD EPYC).", "Our DFT code, r²SCAN single point with band energies (16 atoms, 24 k-points, bands at 44 k-points): 22 s on 16 vCPUs (Intel Xeon).", "Our DFT code, r²SCAN single point with band energies, 2 runs (16 atoms, 24 k-points): 22 s (bands at 7 k-points) and 26 s (bands at 8 k-points) on 4 vCPUs (AMD EPYC).", "Our DFT code, HSE06 single point with band energies (16 atoms, 30 k-points, bands at 2 k-points): 3.6 min on 32 vCPUs (Intel Xeon).", "Our DFT code, r²SCAN single point with band energies (16 atoms, 40 k-points, bands at 4 k-points): 28 s on 4 vCPUs (AMD EPYC).", "Our DFT code, r²SCAN DFPT Γ-point phonons, permittivity and Born charges with their ground state (16 atoms, 60 k-points, 180-point k-mesh for the density and further k-points of its own for the field's response): 4.5 min on 16 vCPUs (AMD EPYC).", "pydefect, finite-size charge corrections, 12 runs: 2 to 3 s each on 4 vCPUs (AMD EPYC), summing to 28 s.", "Its runs, timed or not, include those on the perfect crystal, and any on an element, but not those behind its hull of competing phases."]}}